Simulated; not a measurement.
{"formula": "SrCu5", "space_group": "P6/mmm", "property": "vacancy", "of": {"defect": "Sr vacancy", "charge": 0}, "method": {"name": "r²SCAN supercell, relaxed in a fixed cell", "program": "dft", "known_error": "In 25 pure metals the vacancy's energy was 0.3 eV from the measured one on average and up to 1.1 eV off; no alloy or metallic compound was checked, and of magnetic compounds only two oxides, whose O vacancies were 0.3 and 0.9 eV too high."}, "notes": ["It is in a supercell of 48 atoms that repeats every 9.5 Å.", "In the compound the chemical potential of Sr is at most its element's, and wherever it is lower, the vacancy costs less by as much."], "caution": "Some of these results are doubtful; see the notes after them.", "structure": {"cell": {"a": 5.222, "c": 3.979}, "sites": [["Sr", "1a", 0, 0, 0], ["Cu", "2c", "1/3", "2/3", 0], ["Cu", "3g", 0.5, 0, 0.5]], "relaxed_in": "r²SCAN", "starting_structure": "a measured one from the Crystallography Open Database"}, "values": {"formation_energy_with_its_atom_put_in_its_element_eV": 2.26, "the_same_with_no_atom_moved_eV": 2.64, "element_as": "fcc Sr (space group Fm-3m, ferromagnetic in r²SCAN, unlike the real metal; the moments lower that metal by about 8 meV per Sr atom)", "change_of_net_moment_muB": 0.0}, "ground_state": {"method": "r²SCAN", "program": "dft", "energy_above_hull_meV_per_atom": 0, "magnetic_order": "none"}, "notes_on_the_results": {"notes": ["The energy with no atom moved is rough, since it adds the gain by relaxing as found on the relaxation's coarser k-points.", "Relaxing moves the nearest atoms: 18 Cu by between 0.27 Å inwards and 0.04 Å outwards.", "The final run's finer k-points raised the vacancy's energy by 0.10 eV, which is included. A learned potential (PET-OMat) gave DFT its first guess, and found no other low minimum by pushing the atoms around this vacancy."]}, "run_times": {"this_property": ["The learned potential PET-OMat, relaxations of a supercell with a vacancy (47 atoms, 1 defect position): 28 s on 16 vCPUs (AMD EPYC).", "r²SCAN relaxation in a fixed cell, 2 runs (3×3×3 k-mesh, 4 steps): 24 s (48 atoms) and 25 s (47 atoms) on 16 vCPUs (AMD EPYC).", "r²SCAN single point, 4 runs (47 atoms): from 15 s (3×3×3 k-mesh) to 90 s (6×6×6 k-mesh) on 16 vCPUs (AMD EPYC), summing to 2.9 min.", "r²SCAN single point, 2 runs (6 atoms): 8 s (216 k-points) and 26 s (1,728 k-points) on 4 vCPUs (AMD EPYC).", "Together these used 69 vCPU-minutes.", "Its runs, timed or not, include those on the perfect crystal, but not any shared ones behind its element's energy."]}}